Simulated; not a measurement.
{"formula": "CdZnSe2", "space_group": "R3m", "property": "self-trapping of a carrier as a small polaron", "of": {"carrier": "electron"}, "method": {"name": "r²SCAN+rVV10 supercell at one k-point, searched from several distortions in PBEsol, with the carrier's self-interaction avoided by taking its energy from an orbital of the distorted, neutral cell and its forces from a run with a twentieth of it", "program": "VASP 6.6.1, with our DFT code for the permittivities", "known_error": "In 34 cases in oxides and halides, of which only three were free holes, it agreed with measurement on whether a carrier traps itself."}, "notes": ["A starting distortion around a single atom was calculated for Zn and Cd, and for no other element.", "The remaining notes are on the crystal's structure and ground state.", "The gap in r²SCAN+rVV10 is typically 20 to 30% too narrow, by our tests."], "structure": {"cell": {"a": 4.135, "c": 20.51}, "sites": [["Cd", "3a", 0, 0, 0], ["Zn", "3a", 0, 0, 0.4974], ["Se", "3a", 0, 0, 0.1282], ["Se", "3a", 0, 0, 0.6161]], "relaxed_in": "r²SCAN+rVV10", "starting_structure": "a calculated one from the Materials Project"}, "values": {"trapping_energy_eV": 0.0}, "ground_state": {"method": "r²SCAN+rVV10", "program": "our DFT code", "energy_above_hull_meV_per_atom": 27, "magnetic_order": "none"}, "notes_on_the_results": {"notes": ["The supercell has 48 atoms, and its images lie 11.0 Å apart. In that cell, at one mean-value k-point, away from Γ, VASP relaxed three starting distortions with PBEsol, in which none bound the electron, and then the likeliest of them with r²SCAN+rVV10. In r²SCAN+rVV10, at that k-point, the undistorted cell's lowest empty orbital is 55% on Se, 28% on Zn and 17% on Cd, counting only what lies within spheres about the atoms, which would miss much of it if it is s-like.", "No self-trapped electron was found. From the likeliest starting structure it spread too far to count as localised in both functionals, even when the forces that it exerts on the atoms were artificially increased. So the trapping energy is given as 0. A large polaron, wider than the cell, isn't ruled out.", "The remaining notes are on the crystal's structure and ground state.", "Another structure of this formula, one built by analogy in space group I-42d, lies 23 meV per atom below the crystal."]}, "run_times": {"this_property": ["Our DFT code, r²SCAN single point, 2 runs (4 atoms): 5 s (108 k-points) and 7 s (392 k-points) on 4 vCPUs (AMD EPYC).", "Our DFT code, r²SCAN single point with band energies, 2 runs (4 atoms, 108 k-points): 4 s (bands at 3 k-points) and 7 s (bands at 68 k-points) on 4 vCPUs (AMD EPYC).", "Our DFT code, r²SCAN DFPT Γ-point phonons, permittivity and Born charges with their ground state (4 atoms, 256 k-points, 864-point k-mesh for the density and further k-points of its own for the field's response): 17 s on 16 vCPUs (AMD EPYC)."]}}